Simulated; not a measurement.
{"formula": "Na3Sm2YS6", "space_group": "C2/m", "property": "electric field gradients and quadrupole couplings", "method": {"name": "r²SCAN", "program": "our DFT code", "known_error": "In our tests on 74 crystals, 83 quadrupole couplings of various elements lay typically 10% from the measured ones, and within 25% four times in five, though small ones can be far off."}, "notes": ["The gradients are for atoms at rest. Vzz is the tensor's principal value of largest size. A coupling is the size of eQVzz/h, for the isotope's tabulated quadrupole moment Q (Stone, IAEA, INDC(NDS)-0833, 2021). A site's number counts its element's sites in the structure's order.", "Any hyperfine field from the 4f moments of Sm is left out.", "The remaining notes are on the crystal's structure and ground state.", "Sm is calculated as trivalent, with its 4f electrons held in the core, so their moment and levels are left out. Its PAW file is pslibrary's, regenerated with an added f projector that was set by agreement with VASP.", "Sm's empty 4f level may really lie below the conduction band, and narrow the gap.", "The gap in r²SCAN is usually too narrow, unless a real 4f level lies inside it."], "caution": "Some of these results are doubtful; see the notes after them.", "values": {"sites": {"Na1": {"Vzz_1e21_V_per_m2": 0.164, "asymmetry": 0.94, "Vzz_axis": "towards a neighbouring S", "isotope": "23Na", "quadrupole_coupling_size_MHz": 0.412, "highest_NQR_line_MHz": 0.234}, "Na2": {"Vzz_1e21_V_per_m2": -0.12, "asymmetry": 0.14, "Vzz_axis": "at 27° to its shortest bond (to S)", "isotope": "23Na", "quadrupole_coupling_size_MHz": 0.302, "highest_NQR_line_MHz": 0.151}, "Sm": {"Vzz_1e21_V_per_m2": null}, "Y": {"Vzz_1e21_V_per_m2": 1.14, "asymmetry": 0.14}, "S1": {"Vzz_1e21_V_per_m2": 0.4, "asymmetry": 0.22, "isotope": "33S", "quadrupole_coupling_size_MHz": 0.674, "highest_NQR_line_MHz": 0.34}, "S2": {"Vzz_1e21_V_per_m2": 0.4, "asymmetry": 0.03, "isotope": "33S", "quadrupole_coupling_size_MHz": 0.671, "highest_NQR_line_MHz": 0.335}}}, "structure": {"cell": {"a": 6.987, "b": 12.104, "c": 7.028, "beta": 109.36}, "sites": [["Na", "2a", 0, 0, 0], ["Na", "4g", 0, 0.3333, 0], ["Sm", "4h", 0, 0.1666, 0.5], ["Y", "2d", 0, 0.5, 0.5], ["S", "4i", 0.2488, 0, 0.7308], ["S", "8j", 0.2413, 0.3358, 0.7315]], "relaxed_in": "r²SCAN", "starting_structure": "a calculated one from the Alexandria database"}, "ground_state": {"method": "r²SCAN", "program": "our DFT code", "energy_above_hull_meV_per_atom": 1, "magnetic_order_without_4f_moments": "none"}, "notes_on_the_results": {"notes": ["In 10²¹ V/m², Vzz comes out as +3.54 (asymmetry 0.04) at Sm. That isn't given as a value, since the 4f electrons are frozen as a round shell, which leaves out their own gradient.", "Where the asymmetry is near 1, Vzz's sign and axis say little."]}, "run_times": {"this_property": ["Our DFT code, r²SCAN single point with electric field gradients (12 atoms, 135 k-points): 25 s on 4 vCPUs (Intel Xeon)."]}}